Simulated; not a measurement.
{"formula": "Y2NiPt3Ga4", "space_group": "P-4m2", "property": "magnetic moments under pressure", "method": {"name": "r²SCAN, from cells of slightly less and more volume with the shape and atoms relaxed, at 0 K", "program": "dft", "known_error": "In our tests of r²SCAN on three strongly magnetic metals, the net moment's fall with pressure was within 12% of the measured one in two of them, but three times too small in YFe₂, and in 29 crystals whose d ln m/d ln V was 1 or more, another meta-GGA found no magnetic order in half, and typically differed by a factor of two in the rest."}, "notes": ["The values leave out spin–orbit coupling.", "The remaining notes are on the crystal's structure and ground state.", "r²SCAN can give a metal moments that are too large, or that the real one lacks, and can choose the wrong order."], "caution": "Some of these results are doubtful; see the notes after them.", "structure": {"cell": {"a": 4.082, "c": 10.71}, "sites": [["Y", "2g", 0, 0.5, 0.2472], ["Ni", "1a", 0, 0, 0], ["Pt", "1b", 0.5, 0.5, 0], ["Pt", "2g", 0, 0.5, 0.6424], ["Ga", "1c", 0.5, 0.5, 0.5], ["Ga", "1d", 0, 0, 0.5], ["Ga", "2g", 0, 0.5, 0.8728]], "relaxed_in": "r²SCAN", "starting_structure": "a calculated one from the Alexandria database"}, "values": {"log_moment_slope_with_log_volume": 5.08, "hydrostatic_bulk_modulus_GPa": 132}, "ground_state": {"method": "r²SCAN", "program": "dft", "energy_above_hull_meV_per_atom": 35, "magnetic_order": "antiferromagnetic", "kind_of_order_is_decided_in_this_method": false}, "notes_on_the_results": {"notes": ["With 2% less and more volume (steps of 0.02 in ln V), and the shape and atoms relaxed, in the same magnetic order, the pressure changes by +2.76 and −2.53 GPa, which is a bulk modulus of 132 GPa. Each 1% of volume changes a by 0.46% and c by 0.08%.", "The integral of the spin density's size, which is 0.06 μB per atom, changes by −10.88% when squeezed and by +9.43% when stretched, so d ln m/d ln V is 5.08.", "Its elastic constants didn't settle whether the structure is mechanically stable, and these results are for it with its symmetry kept.", "The remaining notes are on the crystal's structure and ground state.", "The magnetic order is undecided, since the lowest states are too close to rank with confidence."]}, "run_times": {"this_property": ["r²SCAN relaxation in a fixed cell, 5 runs (20 atoms, 294 k-points, spin-polarised): from 66 s (1 step) to 2.0 min (3 steps) on 16 vCPUs (AMD EPYC), summing to 8.3 min."]}}